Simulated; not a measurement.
{"formula": "KH2ICl8", "space_group": "P-1", "property": "Bader charges", "method": {"name": "r²SCAN+rVV10, with Bader's analysis of the density", "program": "our DFT code", "known_error": "In our tests on over 100 crystals, our DFT code's and VASP's mean charges of an element differed by 0.01 e in the median, and by about 0.3 e at most, in perchlorates, where our DFT code's match a calculation with all the electrons."}, "notes": ["Sites are numbered by element in the order of the structure's list, and are given only where an element's atoms differ by 0.05 e or more.", "A Bader charge is not an oxidation state: in a salt it's usually smaller, and in an alloy it also counts how the atoms share the space.", "Our own script averages the atoms' charges, and gives any maximum of the density on a bond between two like atoms of a non-metal or metalloid to those atoms.", "The values leave out spin–orbit coupling.", "The remaining notes are on the crystal's structure and ground state.", "The gap of a halide in r²SCAN+rVV10 is typically 25 to 35% too narrow, by our tests.", "With spin–orbit coupling a gap in r²SCAN+rVV10 is usually too narrow, so it needn't be nearer the real one than the gap without."], "structure": {"cell": {"a": 6.324, "b": 6.493, "c": 8.227, "alpha": 71.57, "beta": 78.07, "gamma": 81.13}, "sites": [["K", "1a", 0, 0, 0], ["H", "2i", 0.4581, 0.2686, 0.2068], ["I", "1g", 0, 0.5, 0.5], ["Cl", "2i", 0.0527, 0.5185, 0.7889], ["Cl", "2i", 0.1711, 0.8465, 0.3526], ["Cl", "2i", 0.361, 0.2833, 0.4768], ["Cl", "2i", 0.5095, 0.2169, 0.0618]], "relaxed_in": "r²SCAN+rVV10", "starting_structure": "a calculated one from the Alexandria database"}, "values": {"mean_charges_e": {"K": 0.89, "H": 0.37, "I": 1.79, "Cl": -0.43}, "charges_of_unlike_sites_e": {"Cl1": -0.45, "Cl2": -0.44, "Cl3": -0.42, "Cl4": -0.39}, "mean_basin_volumes_Å3": {"K": 22.7, "H": 3.9, "I": 17.0, "Cl": 32.4}}, "ground_state": {"method": "r²SCAN+rVV10", "program": "our DFT code", "energy_above_hull_meV_per_atom": 26, "magnetic_order": "none"}, "run_times": {"this_property": ["Our DFT code, r²SCAN+rVV10 single point with Bader charges (12 atoms, 144 k-points): 7 s on 16 vCPUs (AMD EPYC)."]}}